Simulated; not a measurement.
{"formula": "Lu2GeI2", "space_group": "R-3m", "property": "orbital make-up of the electronic states", "method": {"name": "r²SCAN+rVV10, with Löwdin's projections of the states", "program": "our DFT code", "known_error": "In our tests on 61 crystals, our DFT code and VASP agreed within 0.05 eV on a centre and 1 point on a share nine times in ten, but another choice of orbitals often changes a share by 10 to 60% of itself, and typically moves a centre by 0.1 eV, or by 0.3 for an early metal's d and 0.7 for a metal's p."}, "notes": ["Our DFT code projects the states on free atoms' orbitals, made orthogonal by Löwdin's method, and our own script averages over energy, so counts and shares are approximate.", "A shell's centre is the mean energy of the middle 80% of its filled states, over all its element's atoms, and its marks are the means around their 10% and 90% points. Its count includes its share of the bonds, so a formally empty shell has one too.", "Energies are from the valence-band top, and states are counted down to −12 eV, or −17 for Lu 5d, Ge 4s, Ge 4p and I 5p. A shell may have gaps between its marks, so its centre is a mean and needn't be a level. Weight in a distant band can pull a mark far out, and the centre too.", "The shares of the highest filled and the lowest empty state are means over any states that are degenerate with them. Those within 0.3 eV can differ, since a flatter band nearby can outweigh that state.", "The rest of the states lies in shells that aren't named, such as most elements' outer s, or in no orbital, as between the atoms. Most metals' empty p shells aren't projected on, so their neighbours' counts and shares take in part of that weight.", "The d shell of Lu is wide enough to take in part of the neighbours' states, so its weight in the filled states can be too high.", "r²SCAN puts Lu's filled 4f levels too high, so their centre is too shallow.", "These states are calculated without spin–orbit coupling, which would split I 5p and Lu 4f.", "The remaining notes are on the crystal's structure and ground state.", "With spin–orbit coupling a gap in r²SCAN+rVV10 is usually too narrow, so it needn't be nearer the real one than the gap without."], "caution": "The crystal's structure or ground state is in some doubt; see the notes after the results.", "values": {"filled_shells": {"Lu 5d": {"electrons_per_atom": 2.0, "centre_eV": null, "lower_mark_eV": null, "upper_mark_eV": -0.7}, "Lu 4f": {"electrons_per_atom": 14.0, "centre_eV": -5.09, "lower_mark_eV": -5.1, "upper_mark_eV": -5.1}, "Ge 4s": {"electrons_per_atom": 1.3, "centre_eV": -8.02, "lower_mark_eV": -8.6, "upper_mark_eV": -6.2}, "Ge 4p": {"electrons_per_atom": 3.4, "centre_eV": -1.47, "lower_mark_eV": -3.6, "upper_mark_eV": -0.6}, "I 5p": {"electrons_per_atom": 5.2, "centre_eV": -3.69, "lower_mark_eV": -4.9, "upper_mark_eV": -2.4}}, "shares_within_0.3_eV_of_the_valence_band_top_percent": {"Ge 4p": 45, "Lu 5d": 40, "I 5p": 14, "Lu 4f": 1, "the rest": 1}, "shares_within_0.3_eV_of_the_conduction_band_bottom_percent": {"Lu 5d": 89, "I 5p": 5, "Ge 4p": 3, "the rest": 3}, "shares_of_the_highest_filled_state_percent": {"Ge 4p": 44, "Lu 5d": 34, "I 5p": 20, "Lu 4f": 1, "the rest": 1}, "shares_of_the_lowest_empty_state_percent": {"Lu 5d": 94, "I 5p": 4, "the rest": 3}}, "structure": {"cell": {"a": 4.124, "c": 31.185}, "sites": [["Lu", "6c", 0, 0, 0.3812], ["Ge", "3a", 0, 0, 0], ["I", "6c", 0, 0, 0.2223]], "relaxed_in": "r²SCAN+rVV10", "starting_structure": "a calculated one, made by putting other elements into a structure from the Materials Project or the Crystallography Open Database and relaxing it with the learned potential PET-OMat"}, "ground_state": {"method": "r²SCAN+rVV10", "program": "our DFT code", "energy_above_hull_meV_per_atom": 0, "magnetic_order": "none"}, "notes_on_the_results": {"notes": ["Part of Lu 5d lies far down, among the s bands, which pull its lower mark down to −9.4 eV, and can pull its centre too, which comes out at −2.96 eV, so neither is given as a value.", "The remaining notes are on the crystal's structure and ground state.", "In r²SCAN+rVV10, a gap as narrow as this crystal's is often half the real one, or less."]}, "run_times": {"this_property": ["Our DFT code, r²SCAN+rVV10 single point with density of states (5 atoms, 8×8×8 k-mesh, 16×16×16 k-mesh for the density of states): 35 s on 16 vCPUs (Intel Xeon)."]}}